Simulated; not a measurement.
{"formula": "KCuZrSe3", "space_group": "Cmcm", "property": "surface energy and band edges", "of": {"face": "(0 1 1)", "termination": "Cu, with 2 Se at 0.86 Å beneath it as cut"}, "method": {"name": "r²SCAN on a slab, with HSE06 for the band edges that are marked so", "program": "dft", "known_error": "In our tests on ten faces, ionisation energies were on average 0.4 eV off in HSE06 and 0.8 in r²SCAN, and up to 1.1 and 1.7 too low (MgO), and seven faces' affinities 0.3 and 0.4 eV off on average, and up to 0.9 and 1.2; the surface energy is untested."}, "notes": ["The band edges given are the crystal's own.", "The surface stress is rough: in our test on one face of a metal, it went from 0.8 to 1.9 N/m with the mesh and the thickness.", "The cut isn't flat, but goes round some atoms.", "The cut breaks 8.6 K–Se (3.37 to 3.60 Å), 2.9 Cu–Se (2.40 Å) and 2.9 Zr–Se (2.74 Å) bonds per nm², besides 5.7 Cu–Zr (3.25 Å) contacts, for the two new faces together.", "The slab is bare and stoichiometric. A learned potential (PET-OMat) chose its cut and starting positions, from which r²SCAN relaxed it, with its middle held. A reconstruction may have been missed.", "The remaining notes are on the crystal's structure and ground state.", "r²SCAN puts Cu's and Ag's filled d levels too high, so such a compound's gap is typically 0.6 to 1.1 eV too narrow, and can close."], "caution": "Some of these results are doubtful; see the notes after them.", "structure": {"cell": {"a": 3.898, "b": 14.682, "c": 10.206}, "sites": [["K", "4c", 0, 0.2519, 0.25], ["Cu", "4c", 0, 0.5328, 0.25], ["Zr", "4a", 0, 0, 0], ["Se", "4c", 0, 0.9328, 0.25], ["Se", "8f", 0, 0.3765, 0.5541]], "relaxed_in": "r²SCAN", "starting_structure": "a calculated one from the Materials Project", "slab": {"atoms": 60, "thickness_A": 21.0, "surface_cell": {"a": 3.9, "b": 17.88, "gamma": 90.0}}}, "values": {"surface_energy_J_per_m2": 0.37, "ionisation_energy_eV": 4.83, "electron_affinity_eV": 4.32, "ionisation_energy_hse06_eV": 5.26, "electron_affinity_hse06_eV": 4.25, "work_function_eV": 4.51, "gap_at_face_eV": 0.0, "tensile_surface_stress_averaged_over_directions_N_per_m": 0.3, "outer_atoms_move_out_from_slab_middle_A": {"Cu": -0.28}}, "ground_state": {"method": "r²SCAN", "program": "dft", "energy_above_hull_meV_per_atom": 0, "magnetic_order": "none"}, "notes_on_the_results": {"notes": ["The face has states of its own at the Fermi level. Moments or a larger reconstruction could open a gap and lower the energy.", "HSE06 was run on a mesh that is coarse for a slab with no gap, so its band edges are less sure."]}, "run_times": {"this_property": ["The learned potential PET-OMat, first guess at the structure, which DFT may not use (12 atoms): 7 s on 4 vCPUs (AMD EPYC).", "The learned potential PET-OMat, screening and relaxations of candidate slabs, 3 runs (at most 128 atoms): from 60 s (1 face) to 8.2 min (14 faces) on 16 vCPUs (AMD EPYC), summing to 10 min.", "r²SCAN relaxation in a fixed cell, 3 runs (cell with vacuum): from 1.8 min (36 atoms, 12 k-points, 5 steps) to 3.9 min (48 atoms, 12 k-points, 5 steps) on 4 vCPUs, summing to 8.4 min.", "r²SCAN relaxation in a fixed cell, 4 runs (cell with vacuum): from 73 s (72 atoms, 12 k-points, 6 steps) to 2.4 min (60 atoms, 30 k-points, 6 steps) on 16 vCPUs, summing to 6.2 min.", "r²SCAN single point, 4 runs: from 32 s (24 atoms, 60 k-points) to 2.9 min (48 atoms, 16 k-points, cell with vacuum) on 4 vCPUs, summing to 6.9 min.", "r²SCAN single point, 8 runs: from 13 s (36 atoms, 12 k-points, cell with vacuum) to 1.9 min (72 atoms, 16 k-points, cell with vacuum) on 16 vCPUs, summing to 7.8 min.", "r²SCAN single point with band energies, 3 runs (cell with vacuum): from 1.9 min (60 atoms, 56 k-points, bands at 21 k-points) to 4.8 min (72 atoms, 16 k-points, bands at 21 k-points) on 16 vCPUs, summing to 8.9 min.", "r²SCAN single point with band energies (12 atoms, 81 k-points, bands at 1 k-point): 15 s on 4 vCPUs (Intel Xeon).", "HSE06 single point with band energies (12 atoms, 81 k-points, bands at 3 k-points): 36 s on 16 vCPUs (AMD EPYC).", "HSE06 single point, 3 runs (cell with vacuum): from 9.0 min (48 atoms, 6 k-points) to 15 min (48 atoms, 10 k-points) on 16 vCPUs (Intel Xeon), summing to 34 min.", "Together these used 19 vCPU-hours.", "These runs were for 3 cuts of its faces together."]}}